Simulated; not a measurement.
{"formula": "MgSnP2", "space_group": "I-42d", "property": "vacancy", "of": {"defect": "Mg vacancy", "charge": 0}, "method": {"name": "r²SCAN supercell, relaxed in a fixed cell", "program": "our DFT code", "known_error": "In 25 pure metals the vacancy's energy was 0.3 eV from the measured one on average and up to 1.1 eV off, and five vacancies other than O's in compounds with a gap were 0.2 to 1.1 eV too low; no alloy or metallic compound was checked, and of magnetic compounds only two oxides, whose O vacancies were 0.3 and 0.9 eV too high."}, "notes": ["It is in a supercell of 64 atoms that repeats every 11.8 Å.", "In the compound the chemical potential of Mg is at most its element's, and wherever it is lower, the vacancy costs less by as much.", "Only the neutral defect was calculated, though in a crystal with a gap a charged one may cost less.", "The values leave out spin–orbit coupling.", "The remaining notes are on the crystal's structure and ground state.", "The gap in r²SCAN is typically 20 to 30% too narrow, by our tests."], "caution": "Some of these results are doubtful; see the notes after them.", "values": {"formation_energy_with_its_atom_put_in_its_element_eV": 4.6, "the_same_with_no_atom_moved_eV": 4.71, "element_as": "hcp Mg (space group P6_3/mmc)", "change_of_net_moment_muB": 2.0, "is_lower_by_another_search": true}, "structure": {"cell": {"a": 5.901, "c": 11.496}, "sites": [["Mg", "4a", 0, 0, 0], ["Sn", "4b", 0, 0, 0.5], ["P", "8d", 0.2537, 0.25, 0.125]], "relaxed_in": "r²SCAN", "starting_structure": "a calculated one from the Materials Project"}, "ground_state": {"method": "r²SCAN", "program": "our DFT code", "energy_above_hull_meV_per_atom": 0, "magnetic_order": "none"}, "notes_on_the_results": {"notes": ["Relaxing moves the nearest atoms: 4 P by 0.15 Å inwards.", "The crystal's gap in r²SCAN is 1.76 eV, and the vacancy leaves 2.0 empty states about 0.2 eV above the valence band.", "A learned potential (PET-OMat) gave DFT its first guess, and found no other low minimum by pushing the atoms around this vacancy. Two further starting structures for DFT had a new bond between two of the vacancy's anions. Those gave no clearly lower form. Also relaxed: the same site from a starting structure with bonded anions, 0.23 eV higher (its largest move is P's 1.19 Å and its shortest new contact is P–P at 2.34 Å).", "Our separate study of its charges, by VASP in the same functional, gave the neutral vacancy 4.13 eV against its element. So a lower form may have been missed here, though that study's supercell and single k-point may account for a few tenths of an eV."]}, "run_times": {"this_property": ["The learned potential PET-OMat, relaxations of a supercell with a vacancy (63 atoms, 1 defect position): 33 s on 16 vCPUs (AMD EPYC).", "Our DFT code, r²SCAN relaxation in a fixed cell, 6 runs (9 k-points): from 24 s (64 atoms, 4 steps) to 95 s (63 atoms, spin-polarised, 4 steps) on 16 vCPUs (AMD EPYC), summing to 5.8 min.", "Our DFT code, r²SCAN single point, 12 runs (63 atoms, spin-polarised): from 35 s to 72 s (both of those: 9 k-points) on 16 vCPUs (AMD EPYC), summing to 11 min.", "Our DFT code, r²SCAN single point, 2 runs (8 atoms): 9 s (72 k-points) and 10 s (128 k-points) on 4 vCPUs (AMD EPYC).", "Together these used 4.6 vCPU-hours.", "Its runs, timed or not, include those on the perfect crystal, but not any shared ones behind its element's energy."]}}